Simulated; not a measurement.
{"formula": "GdTe", "space_group": "Fm-3m", "property": "surface energy and work function", "of": {"face": "(1 0 0)", "termination": "GdTe, with GdTe at 3.10 Å beneath it as cut"}, "method": {"name": "r²SCAN+rVV10 on a slab", "program": "dft", "known_error": "In our r²SCAN tests on four faces of Fe and Ni, work functions were 0.25 to 1.0 eV too low, and Fe's mean surface energy matched measurement; other magnets' are untested."}, "notes": ["The slab was started in the crystal's magnetic order, and no other was tried at the face.", "The surface stress is rough: in our test on one face of a metal, it went from 0.8 to 1.9 N/m with the mesh and the thickness.", "The moments are sizes, for each element's outermost atoms, however deep those lie. Each is within a sphere whose radius is about 0.4 of its atom's shortest bond, so a change in that bond at the face changes the value by that alone.", "The cut breaks 10.4 Gd–Te (3.10 Å) bonds per nm², for the two new faces together.", "The values leave out spin–orbit coupling.", "The remaining notes are on the crystal's structure and ground state.", "A real form can lie above another if it is made at high pressure or temperature. DFT can also misrank two forms, as r²SCAN puts rutile above anatase, and hcp Co above bcc."], "caution": "The crystal's structure or ground state is in some doubt; see the notes after the results.", "values": {"surface_energy_J_per_m2": 0.63, "work_function_eV": 2.76, "tensile_surface_stress_averaged_over_directions_N_per_m": 1.2, "outer_atoms_move_out_from_slab_middle_A": {"Gd": -0.17, "Te": 0.19}, "moment_within_spheres_of_topmost_atoms_μB": {"Gd": 7.13}, "their_moment_within_spheres_in_the_crystal_μB": {"Gd": 7.15}}, "structure": {"cell": {"a": 6.193}, "sites": [["Gd", "4a", 0, 0, 0], ["Te", "4b", 0.5, 0.5, 0.5]], "relaxed_in": "r²SCAN+rVV10", "starting_structure": "a calculated one from the Materials Project", "slab": {"atoms": 16, "thickness_A": 12.4, "surface_cell": {"a": 4.37, "b": 8.77, "gamma": 90.0}}}, "ground_state": {"method": "r²SCAN+rVV10", "program": "dft", "energy_above_hull_meV_per_atom": 40, "magnetic_order": "antiferromagnetic"}, "notes_on_the_results": {"notes": ["The slab is bare and stoichiometric. A learned potential (PET-OMat, with Tb for Gd) chose its cut and starting positions, from which r²SCAN+rVV10 relaxed it, with its middle held. A reconstruction may have been missed, and no other thickness was tried.", "The remaining notes are on the crystal's structure and ground state.", "The crystal lies 40 meV per atom above another structure of this formula, one from the Materials Project in space group P-6m2.", "In its magnetic order, a distortion strains the crystal by up to 0.3%, which is averaged out in the structure that is given.", "r²SCAN+rVV10 can choose the wrong magnetic order in a metal."]}, "run_times": {"this_property": ["The learned potential PET-OMat, first guess at the structure, which DFT may not use (4 atoms): 10 s on 4 vCPUs (AMD EPYC).", "The learned potential PET-OMat, screening and relaxations of candidate slabs, 3 runs (at most 96 atoms): from 25 s (1 face) to 34 s (8 faces) on 16 vCPUs (Intel Xeon), summing to 84 s.", "r²SCAN+rVV10 relaxation in a fixed cell, 6 runs (spin-polarised, cell with vacuum): from 21 s (8 atoms, 81 k-points, 5 steps) to 3.3 min (20 atoms, 25 k-points, 7 steps) on 16 vCPUs (AMD EPYC), summing to 7.8 min.", "r²SCAN+rVV10 single point, 10 runs (spin-polarised): from 16 s (4 atoms, 1,690 k-points) to 4.1 min (20 atoms, 64 k-points, cell with vacuum) on 16 vCPUs (AMD EPYC), summing to 11 min.", "Together these used 5.5 vCPU-hours.", "These runs were for 6 cuts of its faces together."]}}